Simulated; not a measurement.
{"formula": "Na3SbS4", "space_group": "P-42_1c", "property": "the optical frequencies, with the atoms that move in each", "method": {"name": "lattice dynamics at Γ, starting from the crystal as relaxed in rVV10", "program": "VASP 6.6.1", "run_in": "rVV10", "as_run": ["VASP calculated the vibrations at Γ from displacements in rVV10, for the relaxed crystal."], "in_general": "The harmonic frequencies at the zone centre of the primitive cell are calculated in the ground state's own method and magnetic order, for a metal or an insulator. They leave out the longitudinal shift, anharmonicity and the rest of the zone, so they can't show that a crystal is stable. Against 15 or more crystals' measurements, r²SCAN's and HSE06's highest frequency was typically 2 or 3% off, more if soft. Our DFT code gives the force constants, or VASP the forces on displaced atoms, from which our own scripts take them. The scripts impose the crystal's symmetry and the acoustic sum rule, and find the modes."}, "notes": ["VASP calculated the vibrations at Γ from displacements in rVV10, for the relaxed crystal."], "values": {"lowest_optical_vibration_at_Γ_in_cm⁻¹": 29, "highest_vibration_at_Γ_without_the_longitudinal_shift_in_cm⁻¹": 363}, "structure": {"cell": {"a": 7.143, "c": 7.301}, "sites": [["Na", "2a", 0, 0, 0], ["Na", "4d", 0, 0.5, 0.0695], ["Sb", "2b", 0, 0, 0.5], ["S", "8e", 0.1751, 0.2115, 0.3145]], "relaxed_in": "rVV10", "starting_structure": "a measured one from the Crystallography Open Database"}, "notes_on_the_results": {"notes": ["Optical vibrations at Γ in cm⁻¹, each with the element that has the largest share of its kinetic energy: 29 (×2, 58% Na), 60 (×2, 82% Na), 66 (85% Na), 71 (83% Na), 76 (×2, 50% Sb), 77 (59% Sb), 96 (×2, 59% S), 108 (×2, 78% S), 114 (86% S), 115 (61% S), 126 (×2, 78% Na), 132 (79% Na), 141 (×2, 85% Na), 141 (54% S), 143 (65% Na), 149 (65% Na), 149 (99% S), 152 (×2, 42% Na), 154 (66% S), 168 (86% S), 174 (84% S), 177 (×2, 86% Na), 183 (67% S), 187 (93% S), 191 (×2, 52% S), 202 (×2, 67% S), 332 (100% S), 336 (100% S), 352 (78% S), 353 (×2, 78% S), 363 (73% S), 363 (×2, 72% S). In a polar crystal these are the transverse frequencies.", "Each element's frequency in cm⁻¹, if one of its atoms moved in every primitive cell, all in step, with the other atoms held, as a root mean square over sites and directions: Na 131, Sb 195 and S 219. The root mean square of all the frequencies at Γ, with the three acoustic ones as zero, is 187 cm⁻¹."]}, "run_times": {"this_calculation": ["VASP, rVV10 forces in one displaced cell for Γ phonons, 13 runs (16 atoms, 48 k-points): 2.2 to 4.9 min each on 16 vCPUs, summing to 47 min."]}}